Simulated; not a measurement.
{"material": "VGe₂ on c-BN(001)", "family": "contacts to nitride semiconductors", "design": {"semiconductor": "c-BN", "face": "(001)", "contact": "VGe2"}, "name": "VGe₂ on c-BN(001)", "semiconductor": "c-BN", "semiconductor_face": "(001)", "contact": "VGe2", "contact_structure": "CrSi₂ type", "contact_space_group": "P6_222", "spin": "none, so any magnetic order is left out", "terminating_element": null, "segregated_element": null, "method": "Periodic cells of alternating semiconductor and contact, each with two interfaces and its own orientation of the contact, which takes the strain. The learned potential PET-MAD chose each cell's endings and arrangement. Our DFT code then relaxed all but the semiconductor's middle in r²SCAN (PAW, 480 eV). A barrier joins r²SCAN's Fermi level to the bulk's HSE06 band edges through the electrostatic potential in that middle, with spin–orbit coupling in the valence edge. It and the interface energy are means of the cell's two interfaces. The interface energy is against the bulk semiconductor and the strained contact, whose strain energy is the learned potential's, at the chemical potentials given, which are in the middle of any range that is left free, and against the pure element for any added atoms. That with no reservoir has each cell at the potentials that favour it least, of those that the two crystals allow. A relaxation has settled once its forces are under 0.12 eV/Å and the next step promises under 0.03 eV, or once they are under 0.35 eV/Å and two steps have gained under 0.03 eV.", "check_against_measurements": {"summary": "This method failed its comparison with measurements on such contacts. Against published electron barriers of 13 contacts on GaN and AlN, it was 1.16 eV off (root mean square), though studies of n-type and p-type layers differ by more than that among themselves. Within one study, the difference between two contacts was 1.00 eV off, which is worse than the 0.42 eV of predicting none. AlGaN₂, BN, most compounds and interface energies are unchecked. That comparison came before the search was made to favour stoichiometric faces, and a rerun of most of its cases was still worse than predicting none. The calculated gaps of GaN and AlN are 3.15 and 5.61 eV, against a measured 3.43 (Liu et al., MRS Proceedings) and 6.02 (Physical Review B 82, 075208, 2010). So these values are this method's, and aren't known to be a real contact's.", "properties": {}}, "notes": ["with one cell, the barrier is that of the arrangement found, and another search could give a different one", "every interface is clean and at 0 K; the search lets the outer 3 to 4 Å of each crystal mix, which for a reactive metal can take up most or all of the contact, as that may be only 11 Å thick", "the search is short and can miss the lowest arrangement, and the barriers have no image lowering or band bending", "the k-mesh is shifted to leave out the zone's centre, so states at a band's very edge aren't sampled; a negative barrier means that the Fermi level lies in the band, and its size is rough", "VASP supplied the band edges' small steps from the k-mesh to the true extrema, and the spin–orbit shift", "in choosing the cells, any more or less N than a stoichiometric face has was priced at whichever end of the semiconductor's range of chemical potentials favours it least"], "electron_barrier_eV": 3.1, "hole_barrier_eV": 2.68, "hse06_band_gap_eV": 5.78, "interface_energy_J_per_m2": 3.9, "interface_energy_with_no_reservoir_J_per_m2": 4.06, "values_are": "means over the cells", "cells_without_a_result": 0, "barrier_standard_error_eV": 0.5, "barrier_standard_error_is": "from the difference between a cell's two interfaces", "chemical_potentials_against_the_elements_eV": {"B": -1.32, "N": -1.32, "V": -0.19, "Ge": -0.1}, "cells": [{"contact_face": "(10-11)", "contact_strains_percent": [7.0, -1.2], "area_angstrom2": 39.2, "formula": "B54Ge20N54V14", "electron_barrier_eV": 3.1, "hole_barrier_eV": 2.68, "interface_energy_J_per_m2": 3.9, "rough_electron_barriers_at_the_semiconductors_upper_and_lower_faces_from_the_field_in_its_middle_eV": [3.6, 2.6], "k_mesh": [6, 4, 1], "largest_force_eV_per_angstrom": 0.227, "relaxation_settled": true, "thickest_mixed_layer_angstrom": 0.0, "contact_atoms": 34, "contact_atoms_over_3.6_angstrom_from_the_semiconductors": 18, "structure_from_the_learned_potential": {"lattice_angstrom": [[-5.11, 0.0, 0.0], [-2.555, -7.665, 0.0], [-2.38, -2.604, 29.741]], "species": ["Ge", "Ge", "Ge", "Ge", "Ge", "V", "V", "V", "V", "Ge", "N", "N", "N", "B", "B", "B", "B", "B", "B", "N", "N", "N", "N", "N", "N", "B", "B", "B", "B", "B", "B", "N", "N", "N", "N", "N", "N", "B", "B", "B", "B", "B", "B", "N", "N", "N", "N", "N", "N", "B", "B", "B", "B", "B", "B", "N", "N", "N", "N", "N", "N", "B", "B", "B", "B", "B", "B", "N", "N", "N", "N", "N", "N", "B", "B", "B", "B", "B", "B", "N", "N", "N", "N", "N", "N", "B", "B", "B", "B", "B", "B", "N", "N", "N", "N", "N", "N", "B", "B", "B", "B", "B", "B", "N", "N", "N", "N", "N", "N", "B", "B", "B", "B", "B", "B", "N", "N", "N", "Ge", "V", "V", "V", "Ge", "V", "Ge", "Ge", "Ge", "Ge", "Ge", "V", "V", "V", "Ge", "Ge", "Ge", "Ge", "Ge", "Ge", "V", "V", "V", "Ge"], "cartesian_positions_angstrom": [[-4.07, -0.783, -11.619], [-5.577, -2.997, -11.446], [-5.292, -5.559, -11.349], [-1.646, -0.238, -10.889], [-2.83, -4.955, -10.257], [-2.618, -2.412, -9.93], [-5.025, -1.57, -9.419], [-6.372, -6.937, -9.3], [-5.205, -4.228, -9.164], [-3.903, -6.785, -8.668], [-1.258, -2.586, -8.212], [-3.886, -2.675, -8.195], [-6.411, -5.266, -8.029], [-2.562, -2.583, -7.355], [-5.126, -2.58, -7.26], [-5.413, -7.605, -7.194], [-7.322, -7.632, -7.18], [-5.226, -5.142, -7.113], [-2.367, -5.131, -7.074], [-2.569, -1.27, -6.406], [-5.099, -1.266, -6.36], [-2.571, -3.839, -6.341], [-5.121, -3.846, -6.285], [-2.543, -6.389, -6.265], [-5.119, -6.39, -6.244], [-1.284, -1.255, -5.462], [-3.825, -1.288, -5.426], [-3.833, -3.845, -5.407], [-1.281, -3.818, -5.379], [-3.83, -6.404, -5.382], [-6.378, -6.378, -5.327], [-1.282, -2.533, -4.535], [-3.833, -2.561, -4.53], [-3.828, -5.113, -4.511], [-1.278, -0.01, -4.521], [-3.833, -0.011, -4.508], [-6.391, -5.098, -4.487], [-5.102, -5.107, -3.595], [-5.113, -2.552, -3.609], [-2.561, -5.107, -3.593], [-2.554, -2.552, -3.611], [-2.551, -0.003, -3.602], [-0.004, -0.004, -3.602], [-5.11, -3.832, -2.71], [-5.11, -1.278, -2.71], [-2.555, -3.832, -2.71], [-2.555, -1.278, -2.71], [-5.11, -6.387, -2.71], [-2.555, -6.387, -2.71], [-3.832, -6.387, -1.807], [-3.832, -3.832, -1.807], [-6.387, -6.387, -1.807], [-1.278, -3.832, -1.807], [-1.278, -1.278, -1.807], [-3.832, -1.278, -1.807], [-3.832, -5.11, -0.903], [-3.832, -2.555, -0.903], [-6.387, -5.11, -0.903], [-1.278, -2.555, -0.903], [-1.278, 0.0, -0.903], [-3.832, 0.0, -0.903], [0.0, 0.0, 0.0], [-2.555, -5.11, 0.0], [-2.555, 0.0, 0.0], [-5.11, -5.11, 0.0], [-5.11, -2.555, 0.0], [-2.555, -2.555, 0.0], [-2.555, -6.387, 0.903], [-2.555, -3.832, 0.903], [-5.11, -6.387, 0.903], [-5.11, -3.832, 0.903], [-5.11, -1.278, 0.903], [-2.555, -1.278, 0.903], [-3.832, -1.278, 1.807], [-6.387, -6.387, 1.807], [-1.278, -1.278, 1.807], [-3.832, -6.387, 1.807], [-3.832, -3.832, 1.807], [-1.278, -3.832, 1.807], [-3.832, 0.0, 2.71], [-6.387, -5.11, 2.71], [-1.278, 0.0, 2.71], [-3.832, -5.11, 2.71], [-3.832, -2.555, 2.71], [-1.278, -2.555, 2.71], [-2.552, -2.547, 3.604], [-2.556, -0.006, 3.609], [-5.111, -2.554, 3.604], [0.003, 0.009, 3.611], [-2.558, -5.114, 3.603], [-5.106, -5.11, 3.605], [-2.548, -3.832, 4.49], [-5.108, -3.835, 4.497], [-5.106, -1.264, 4.518], [-5.11, -6.4, 4.521], [-2.559, -1.272, 4.532], [-2.56, -6.385, 4.535], [-3.818, -3.832, 5.373], [-1.28, -3.829, 5.375], [-1.264, -1.272, 5.41], [-6.38, -6.381, 5.417], [-3.847, -6.379, 5.429], [-3.846, -1.278, 5.426], [-1.256, -2.54, 6.271], [-3.826, -2.583, 6.289], [-6.369, -5.116, 6.291], [-3.826, -5.082, 6.314], [-1.294, -0.016, 6.357], [-6.416, -7.641, 6.367], [-5.111, -4.825, 7.138], [-5.103, -2.734, 7.162], [-2.524, -2.585, 7.2], [-2.591, -0.125, 7.242], [-2.598, -7.541, 7.265], [-2.514, -5.1, 7.266], [-2.31, -3.822, 8.022], [-2.734, -1.362, 8.064], [-2.678, -6.333, 8.178], [-4.691, -6.278, 8.754], [-5.632, -3.847, 9.072], [-4.594, -1.555, 9.131], [-1.886, -1.037, 9.756], [-3.061, -3.491, 9.754], [-2.852, -5.93, 10.385], [-3.995, -0.212, 11.06], [-5.509, -5.072, 11.343], [-5.673, -2.489, 11.367], [-4.143, -7.22, 12.038], [-2.931, -4.231, 12.477], [-2.794, -1.684, 12.726], [-6.714, -6.43, 13.186], [-5.436, -3.533, 13.747], [-5.357, -0.983, 13.744], [-4.103, -5.655, 14.332], [-2.852, -0.233, 14.887], [-2.846, -2.816, 15.001], [-6.645, -4.998, 15.466], [-5.482, -2.019, 16.052], [-2.823, -7.104, 16.069], [-4.282, -4.201, 16.6], [-2.772, -1.284, 17.215], [-5.222, -6.414, 17.215]]}, "structure_relaxed_in_r2scan": {"lattice_angstrom": [[-5.11, 0.0, 0.0], [-2.555, -7.665, 0.0], [-2.586, -2.818, 29.737]], "species": ["Ge", "Ge", "Ge", "Ge", "Ge", "V", "V", "V", "V", "Ge", "N", "N", "N", "B", "B", "B", "B", "B", "B", "N", "N", "N", "N", "N", "N", "B", "B", "B", "B", "B", "B", "N", "N", "N", "N", "N", "N", "B", "B", "B", "B", "B", "B", "N", "N", "N", "N", "N", "N", "B", "B", "B", "B", "B", "B", "N", "N", "N", "N", "N", "N", "B", "B", "B", "B", "B", "B", "N", "N", "N", "N", "N", "N", "B", "B", "B", "B", "B", "B", "N", "N", "N", "N", "N", "N", "B", "B", "B", "B", "B", "B", "N", "N", "N", "N", "N", "N", "B", "B", "B", "B", "B", "B", "N", "N", "N", "N", "N", "N", "B", "B", "B", "B", "B", "B", "N", "N", "N", "Ge", "V", "V", "V", "Ge", "V", "Ge", "Ge", "Ge", "Ge", "Ge", "V", "V", "V", "Ge", "Ge", "Ge", "Ge", "Ge", "Ge", "V", "V", "V", "Ge"], "cartesian_positions_angstrom": [[-4.019, -0.736, -11.704], [-5.396, -2.99, -11.446], [-5.25, -5.562, -11.344], [-1.593, -0.221, -10.934], [-2.788, -4.952, -10.265], [-2.681, -2.4, -9.928], [-4.976, -1.509, -9.429], [-6.385, -6.916, -9.35], [-5.258, -4.178, -9.169], [-3.896, -6.882, -8.653], [-1.249, -2.571, -8.231], [-3.877, -2.68, -8.206], [-6.415, -5.252, -8.042], [-2.552, -2.581, -7.362], [-5.112, -2.574, -7.287], [-5.387, -7.618, -7.198], [-7.367, -7.64, -7.206], [-5.212, -5.136, -7.121], [-2.354, -5.123, -7.074], [-2.57, -1.275, -6.405], [-5.093, -1.27, -6.365], [-2.562, -3.836, -6.348], [-5.127, -3.834, -6.294], [-2.542, -6.39, -6.285], [-5.12, -6.39, -6.26], [-1.281, -1.259, -5.48], [-3.827, -1.299, -5.445], [-3.838, -3.837, -5.424], [-1.278, -3.816, -5.399], [-3.831, -6.405, -5.4], [-6.376, -6.382, -5.341], [-1.281, -2.54, -4.533], [-3.83, -2.557, -4.527], [-3.831, -5.112, -4.512], [-1.275, -0.01, -4.523], [-3.828, -0.015, -4.508], [-6.392, -5.098, -4.488], [-5.107, -5.105, -3.599], [-5.109, -2.549, -3.618], [-2.56, -5.106, -3.599], [-2.555, -2.549, -3.618], [-2.55, -0.01, -3.608], [0.002, -0.011, -3.609], [-5.11, -3.832, -2.71], [-5.11, -1.278, -2.71], [-2.555, -3.832, -2.71], [-2.555, -1.278, -2.71], [-5.11, -6.387, -2.71], [-2.555, -6.387, -2.71], [-3.832, -6.387, -1.807], [-3.832, -3.832, -1.807], [-6.387, -6.387, -1.807], [-1.278, -3.832, -1.807], [-1.278, -1.278, -1.807], [-3.832, -1.278, -1.807], [-3.832, -5.11, -0.903], [-3.832, -2.555, -0.903], [-6.387, -5.11, -0.903], [-1.278, -2.555, -0.903], [-1.278, 0.0, -0.903], [-3.832, 0.0, -0.903], [0.0, 0.0, 0.0], [-2.555, -5.11, 0.0], [-2.555, 0.0, 0.0], [-5.11, -5.11, 0.0], [-5.11, -2.555, 0.0], [-2.555, -2.555, 0.0], [-2.555, -6.387, 0.903], [-2.555, -3.832, 0.903], [-5.11, -6.387, 0.903], [-5.11, -3.832, 0.903], [-5.11, -1.278, 0.903], [-2.555, -1.278, 0.903], [-3.832, -1.278, 1.807], [-6.387, -6.387, 1.807], [-1.278, -1.278, 1.807], [-3.832, -6.387, 1.807], [-3.832, -3.832, 1.807], [-1.278, -3.832, 1.807], [-3.832, 0.0, 2.71], [-6.387, -5.11, 2.71], [-1.278, 0.0, 2.71], [-3.832, -5.11, 2.71], [-3.832, -2.555, 2.71], [-1.278, -2.555, 2.71], [-2.555, -2.549, 3.612], [-2.556, -0.01, 3.618], [-5.11, -2.547, 3.609], [0.001, -0.0, 3.616], [-2.556, -5.116, 3.614], [-5.11, -5.11, 3.613], [-2.553, -3.833, 4.496], [-5.113, -3.829, 4.494], [-5.111, -1.267, 4.518], [-5.113, -6.399, 4.515], [-2.558, -1.276, 4.529], [-2.563, -6.394, 4.526], [-3.827, -3.83, 5.388], [-1.282, -3.832, 5.396], [-1.27, -1.285, 5.426], [-6.384, -6.395, 5.425], [-3.848, -6.388, 5.436], [-3.846, -1.289, 5.439], [-1.26, -2.554, 6.291], [-3.834, -2.589, 6.299], [-6.366, -5.127, 6.3], [-3.826, -5.082, 6.311], [-1.298, -0.026, 6.352], [-6.42, -7.652, 6.368], [-5.103, -4.891, 7.128], [-5.108, -2.66, 7.179], [-2.528, -2.604, 7.225], [-2.599, -0.149, 7.25], [-2.602, -7.573, 7.263], [-2.511, -5.102, 7.27], [-2.318, -3.844, 8.044], [-2.718, -1.374, 8.076], [-2.694, -6.352, 8.161], [-4.668, -6.281, 8.714], [-5.601, -3.869, 9.084], [-4.541, -1.693, 9.219], [-1.802, -1.055, 9.725], [-2.992, -3.57, 9.815], [-2.859, -6.038, 10.346], [-4.033, -0.256, 11.105], [-5.527, -5.167, 11.351], [-5.711, -2.553, 11.372], [-4.152, -7.266, 12.066], [-2.94, -4.348, 12.496], [-2.821, -1.791, 12.66], [-6.732, -6.511, 13.225], [-5.523, -3.649, 13.727], [-5.43, -1.066, 13.755], [-4.166, -5.771, 14.337], [-2.881, -0.347, 14.903], [-2.909, -2.918, 14.96], [-6.704, -5.099, 15.482], [-5.53, -2.182, 16.011], [-2.869, -7.24, 16.081], [-4.274, -4.358, 16.596], [-2.878, -1.442, 17.202], [-5.401, -6.534, 17.254]]}}], "notes_on_the_results": {"notes": ["the search could add or remove atoms at the chemical potentials given, as if from a reservoir, and the interface energy includes what that gained; had the two crystals been their only source, with pure elements left over, the same cells would give 4.06 J/m², or less if those elements reacted in turn"]}, "run_times": ["structure search with the learned potential PET-MAD (142 atoms): 1,010 s on 16 vCPUs (AMD EPYC).", "r²SCAN relaxation in our DFT code (142 atoms): 173 s on 16 vCPUs (AMD EPYC).", "r²SCAN single point in our DFT code (142 atoms): 558 s on 16 vCPUs (AMD EPYC)."]}